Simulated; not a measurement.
{"formula": "Zr2Au2InAl", "space_group": "Pm", "property": "Bader charges", "method": {"name": "r²SCAN, with Bader's analysis of the density", "program": "our DFT code", "known_error": "In our tests on over 100 crystals, our DFT code's and VASP's mean charges of an element differed by 0.01 e in the median, and by about 0.3 e at most, in perchlorates, where our DFT code's match a calculation with all the electrons."}, "notes": ["Sites are numbered by element in the order of the structure's list, and are given only where an element's atoms differ by 0.05 e or more.", "A Bader charge is not an oxidation state: in a salt it's usually smaller, and in an alloy it also counts how the atoms share the space.", "Our own script averages the atoms' charges, and gives any maximum of the density on a bond between two like atoms of a non-metal or metalloid to those atoms.", "The values leave out spin–orbit coupling.", "The remaining notes are on the crystal's structure and ground state.", "In an intermetallic compound, boride, carbide or silicide of a transition metal, the gap in r²SCAN can be too wide as well as too narrow.", "With spin–orbit coupling a gap in r²SCAN is usually too narrow, so it needn't be nearer the real one than the gap without."], "caution": "The crystal's structure or ground state is in some doubt; see the notes after the results.", "structure": {"cell": {"a": 11.048, "b": 4.511, "c": 11.053, "beta": 109.47}, "sites": [["Zr", "1a", 0, 0, 0], ["Zr", "1a", 0.2465, 0, 0.7413], ["Zr", "1a", 0.494, 0, 0.4934], ["Zr", "1a", 0.7419, 0, 0.2441], ["Zr", "1b", 0.1207, 0.5, 0.3719], ["Zr", "1b", 0.3707, 0.5, 0.121], ["Zr", "1b", 0.6247, 0.5, 0.8705], ["Zr", "1b", 0.8672, 0.5, 0.6168], ["Au", "1a", 0.2507, 0, 0.4938], ["Au", "1a", 0.493, 0, 0.2493], ["Au", "1a", 0.755, 0, 0.0027], ["Au", "1a", 0.9955, 0, 0.7447], ["Au", "1b", 0.1228, 0.5, 0.129], ["Au", "1b", 0.3725, 0.5, 0.8611], ["Au", "1b", 0.6134, 0.5, 0.6128], ["Au", "1b", 0.8615, 0.5, 0.3621], ["In", "1a", 0.4967, 0, 0.9944], ["In", "1a", 0.745, 0, 0.7453], ["In", "1a", 0.994, 0, 0.4925], ["In", "1b", 0.1223, 0.5, 0.8717], ["Al", "1a", 0.2461, 0, 0.2469], ["Al", "1b", 0.3713, 0.5, 0.6181], ["Al", "1b", 0.6177, 0.5, 0.3686], ["Al", "1b", 0.8724, 0.5, 0.1218]], "relaxed_in": "r²SCAN", "starting_structure": "a calculated one from the Open Quantum Materials Database"}, "values": {"mean_charges_e": {"Zr": 1.72, "Au": -2.43, "In": 0.08, "Al": 1.36}, "charges_of_unlike_sites_e": {"Au1": -2.72, "Au2": -2.72, "Au3": -2.44, "Au4": -1.83, "Au5": -2.72, "Au6": -2.15, "Au7": -2.45, "Au8": -2.45, "Al1": 1.34, "Al2": 1.38, "Al3": 1.33, "Al4": 1.38}, "mean_basin_volumes_Å3": {"Zr": 15.6, "Au": 32.0, "In": 22.9, "Al": 11.8}}, "ground_state": {"method": "r²SCAN", "program": "our DFT code", "energy_above_hull_meV_per_atom": 16, "magnetic_order": "none"}, "notes_on_the_results": {"notes": ["The remaining notes are on the crystal's structure and ground state.", "The ground state's band edges weren't searched for again with spin–orbit coupling, so its gap with that may be too wide."]}, "run_times": {"this_property": ["Our DFT code, r²SCAN single point with Bader charges (24 atoms, 72 k-points): 52 s on 16 vCPUs (Intel Xeon)."]}}